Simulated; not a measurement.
{"formula": "LiMoO2(PO4)", "space_group": "P2_1/c", "property": "elastic stiffness", "method": {"name": "r²SCAN, from the stresses under strains of about 1% with the atoms relaxed, at 0 K", "program": "dft", "known_error": "In our tests of r²SCAN on semiconductors and insulators without moments, the bulk modulus was typically 6% from the measured one (167 crystals), and the shear modulus 4%, mostly too high (57)."}, "notes": ["The constants are the independent ones, in Voigt's notation, with x along a and y in the plane of a and b.", "The first three moduli are a polycrystal's, as Hill's means of Reuss's and Voigt's bounds, and they give the sound speeds and the Debye temperature. The hydrostatic bulk modulus is a single crystal's, in the limit of zero pressure. The minimum conductivity is Cahill's estimate of what vibrations alone would carry in the same solid fully disordered, at high temperature, and isn't the crystal's.", "An elastically stable crystal can still have unstable vibrations.", "The remaining notes are on the crystal's structure and ground state.", "In a wide-gap oxide of Ti, V, Nb, Ta, Mo or W, the gap in r²SCAN is typically 0 to 15% below the measured edge of absorption, by our tests."], "values": {"bulk_modulus_GPa": 59.6, "shear_modulus_GPa": 38.0, "young_modulus_GPa": 94.0, "poisson_ratio": 0.24, "elastically_stable": true, "elastic_constants_GPa": {"C11": 225, "C12": 25.3, "C13": 41.5, "C22": 73.2, "C23": 26.4, "C33": 111, "C44": 42.2, "C55": 31.3, "C66": 26.4, "C15": 11.8, "C25": 0.9, "C35": 8.0, "C46": -1.4}, "density_g_per_cm3": 3.4, "hydrostatic_bulk_modulus_GPa": 53.0, "bulk_modulus_bounds_GPa": [53.0, 66.2], "shear_modulus_bounds_GPa": [34.9, 41.1], "universal_anisotropy_index": 1.1, "bulk_over_shear_modulus": 1.57, "young_moduli_along_x_y_z_GPa": [204, 65.7, 95.5], "linear_compressibilities_along_x_y_z_per_TPa": [2.3, 10.8, 5.77], "longitudinal_sound_speed_km_per_s": 5.69, "transverse_sound_speed_km_per_s": 3.34, "mean_sound_speed_km_per_s": 3.7, "debye_temperature_K": 476, "minimum_lattice_thermal_conductivity_W_per_m_K": 1.3}, "structure": {"cell": {"a": 6.343, "b": 7.617, "c": 9.323, "beta": 94.7}, "sites": [["Li", "4e", 0.0489, 0.1747, 0.4591], ["Mo", "4e", 0.2379, 0.0339, 0.8037], ["P", "4e", 0.253, 0.047, 0.1645], ["O", "4e", 0.0717, 0.5882, 0.6569], ["O", "4e", 0.159, 0.0048, 0.6231], ["O", "4e", 0.2256, 0.1801, 0.2837], ["O", "4e", 0.2279, 0.6695, 0.3738], ["O", "4e", 0.2648, 0.1404, 0.0202], ["O", "4e", 0.4602, 0.5595, 0.7007]], "relaxed_in": "r²SCAN", "starting_structure": "a measured one from the Crystallography Open Database"}, "ground_state": {"method": "r²SCAN", "program": "dft", "energy_above_hull_meV_per_atom": 0, "magnetic_order": "none"}, "run_times": {"this_property": ["r²SCAN relaxation in a fixed cell for the elastic constants, 9 runs (36 atoms, 54 k-points): from 23 s (4 steps) to 63 s (9 steps) on 16 vCPUs (AMD EPYC), summing to 5.9 min."]}}